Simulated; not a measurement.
{"formula": "V2Pd2Pt", "space_group": "Cmmm", "property": "electric field gradients and quadrupole couplings", "method": {"name": "r²SCAN", "program": "our DFT code", "known_error": "These runs use our DFT code's usual PAW data, as the ground state did."}, "notes": ["The gradients are for atoms at rest. Vzz is the tensor's principal value of largest size. A coupling is the size of eQVzz/h, for the isotope's tabulated quadrupole moment Q (Stone, IAEA, INDC(NDS)-0833, 2021).", "Spin–orbit coupling is left out, which can move the gradients at and beside Pt. In our tests it moved some heavy elements' by next to nothing, and Bi's in Bi₂Se₃ by over half.", "We haven't compared a gradient at Pt with measurement, so the known error doesn't cover it.", "The gradients are those of the magnetic state, whose order, uneven filling of the orbitals or slight distortion can give a site a gradient or an asymmetry that the structure's symmetry forbids. Where it makes a site's atoms differ, the largest is given. An NQR line leaves out the hyperfine field of that order, which would split it.", "The remaining notes are on the crystal's structure and ground state.", "r²SCAN can give a metal moments that are too large, or that the real one lacks, and can choose the wrong order."], "caution": "Some of these results are doubtful; see the notes after them.", "structure": {"cell": {"a": 2.717, "b": 19.897, "c": 2.719}, "sites": [["V", "4i", 0, 0.097, 0], ["Pd", "4j", 0, 0.3106, 0.5], ["Pt", "2c", 0.5, 0, 0.5]], "relaxed_in": "r²SCAN", "starting_structure": "a calculated one from the Alexandria database"}, "values": {"sites": {"V": {"Vzz_1e21_V_per_m2": 1.12, "asymmetry": 0.03, "isotope": "51V", "quadrupole_coupling_size_MHz": 1.41, "highest_NQR_line_MHz": 0.302}, "Pd": {"Vzz_1e21_V_per_m2": 5.47, "asymmetry": 0.33, "isotope": "105Pd", "quadrupole_coupling_size_MHz": 87.4, "highest_NQR_line_MHz": 25.7}, "Pt": {"Vzz_1e21_V_per_m2": -0.32, "asymmetry": 0.27, "Vzz_axis": "along a (towards a neighbouring Pt)"}}}, "ground_state": {"method": "r²SCAN", "program": "our DFT code", "energy_above_hull_meV_per_atom": 90, "magnetic_order": "antiferromagnetic"}, "notes_on_the_results": {"notes": ["At Pt, a coarser mesh of k-points changes the gradient by 15%.", "By Löwdin's projections in our DFT code, Pt's d orbitals hold 8.87 electrons, and dxy + dx²−y² − (dxz + dyz)/2 − dz² is 0.00, with z along the axis of Vzz. These counts move charge from anions to cations, so they compare only between sites with like neighbours, and to about 0.03 electron. A positive imbalance makes Vzz more positive, but uneven p orbitals, which aren't counted, often outweigh it.", "The gradient at Pd and Pt is what is left of large parts that cancel. In our repeats of gradients over 0.3 × 10²¹ V/m² that passed our other checks, our DFT code's and VASP's sizes differed by over a quarter at 3 of 36 sites of Pd.", "At V and Pd, a coarser mesh of k-points may change the gradient by up to a quarter, or by 0.04 × 10²¹ V/m² where it is small."]}, "run_times": {"this_property": ["Our DFT code, r²SCAN single point with electric field gradients (10 atoms, 3,087 k-points, spin-polarised): 5.3 min on 16 vCPUs (Intel Xeon).", "Our DFT code, r²SCAN single point with electric field gradients on a coarser k-mesh as a check (10 atoms, 1,440 k-points, spin-polarised): 1.8 min on 16 vCPUs (Intel Xeon).", "Our DFT code, r²SCAN single point (10 atoms, 800 k-points, spin-polarised): 47 s on 16 vCPUs (AMD EPYC).", "Together these used 2.1 vCPU-hours."]}}